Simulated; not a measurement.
{"formula": "Sr8Au2In", "space_group": "C2/m", "property": "electric field gradients and quadrupole couplings", "method": {"name": "r²SCAN", "program": "dft", "known_error": "These runs use's own PAW data, which differ from the ground state's."}, "notes": ["The gradients are for atoms at rest. Vzz is the tensor's principal value of largest size. A coupling is the size of eQVzz/h, for the isotope's tabulated quadrupole moment Q (Stone, IAEA, INDC(NDS)-0833, 2021). A site's number counts its element's sites in the structure's order.", "Spin–orbit coupling is left out, which can move the gradients at and beside Au and In. In our tests it moved some heavy elements' by next to nothing, and Bi's in Bi₂Se₃ by over half."], "caution": "Some of these results are doubtful; see the notes after them.", "structure": {"cell": {"a": 10.078, "b": 14.575, "c": 6.121, "beta": 103.86}, "sites": [["Sr", "4g", 0, 0.243, 0], ["Sr", "4i", 0.3709, 0, 0.1966], ["Sr", "8j", 0.1925, 0.1318, 0.5867], ["Au", "4h", 0, 0.3159, 0.5], ["In", "2a", 0, 0, 0]], "relaxed_in": "r²SCAN", "starting_structure": "a calculated one from the Alexandria database"}, "values": {"sites": {"Sr1": {"Vzz_1e21_V_per_m2": 5.0, "asymmetry": 0.06, "isotope": "87Sr", "quadrupole_coupling_size_MHz": 36.9, "highest_NQR_line_MHz": 6.15}, "Sr2": {"Vzz_1e21_V_per_m2": 5.64, "asymmetry": 0.67, "isotope": "87Sr", "quadrupole_coupling_size_MHz": 41.6, "highest_NQR_line_MHz": 6.67}, "Sr3": {"Vzz_1e21_V_per_m2": 3.13, "asymmetry": 0.84, "isotope": "87Sr", "quadrupole_coupling_size_MHz": 23.1, "highest_NQR_line_MHz": 3.61}, "Au": {"Vzz_1e21_V_per_m2": -9.87, "asymmetry": 0.19, "Vzz_axis": "along a", "isotope": "197Au", "quadrupole_coupling_size_MHz": 131, "highest_NQR_line_MHz": 65.7}, "In": {"Vzz_1e21_V_per_m2": 0.7, "asymmetry": 0.87, "isotope": "115In", "quadrupole_coupling_size_MHz": 13.1, "highest_NQR_line_MHz": 2.05}}}, "ground_state": {"method": "r²SCAN", "program": "dft", "energy_above_hull_meV_per_atom": 74, "magnetic_order": "none"}, "notes_on_the_results": {"notes": ["By Löwdin's projections in the DFT code, Au's d orbitals hold 9.66 electrons, and dxy + dx²−y² − (dxz + dyz)/2 − dz² is 0.00, with z along the axis of Vzz. These counts move charge from anions to cations, so they compare only between sites with like neighbours, and to about 0.03 electron. A positive imbalance makes Vzz more positive, but uneven p orbitals, which aren't counted, often outweigh it.", "The gradient at Au is less sure than the known error says. Those of linear gold(I) were 11 to 38% too small, and those of square-planar gold(III) up to 1.9 mm/s off, most of all where the measured one is near zero.", "At Sr1, Sr2, Sr3 and In, a coarser mesh of k-points may change the gradient by up to a quarter, or by 0.04 × 10²¹ V/m² where it is small.", "Where the asymmetry is near 1, Vzz's sign and axis say little."]}, "run_times": {"this_property": ["r²SCAN single point with electric field gradients (11 atoms, 441 k-points): 97 s on 4 vCPUs (Intel Xeon).", "r²SCAN single point with electric field gradients on a coarser k-mesh as a check (11 atoms, 200 k-points): 82 s on 4 vCPUs (Intel Xeon).", "r²SCAN single point (11 atoms, 200 k-points): 18 s on 16 vCPUs (AMD EPYC).", "Together these used 17 vCPU-minutes."]}}